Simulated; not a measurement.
{"formula": "CoAs2", "space_group": "P2_1/c", "property": "point defect", "of": {"defect": "C on As's site", "site": ["As", "4e", 0.1571, 0.1344, 0.8259]}, "method": {"name": "HSE06 supercell at one k-point, with the atoms held where r²SCAN left them after a search in PBEsol, and corrected for its size", "program": "VASP 6.6.1, with our DFT code for the band gap and the permittivities, and pydefect 0.10.1 for the correction", "known_error": "Only two deep acceptors' levels were checked, which were 0.06 and 0.13 eV deeper than measured."}, "notes": ["HSE06 may make the gap of a non-magnetic compound of Co far too wide, as it does pyrite's by over 1 eV, so levels may lie nearer one edge or both than is given."], "caution": "Some of these results are doubtful; see the notes after them.", "structure": {"cell": {"a": 5.886, "b": 5.847, "c": 5.937, "beta": 115.78}, "sites": [["Co", "4e", 0.2286, 0.0012, 0.2157], ["As", "4e", 0.1571, 0.1344, 0.8259], ["As", "4e", 0.3459, 0.6324, 0.1335]], "relaxed_in": "r²SCAN", "starting_structure": "a measured one from the Crystallography Open Database"}, "values": {"host_band_gap_eV": 0.28, "stable_charges": null, "transition_levels": null}, "ground_state": {"method": "r²SCAN", "program": "our DFT code", "energy_above_hull_meV_per_atom": 0, "magnetic_order": "none"}, "notes_on_the_results": {"notes": ["Charges from +1 to −1 were calculated, in a supercell of 72 atoms whose images lie 10.7 Å apart. There, at one mean-value k-point, away from Γ, VASP relaxed seven defect structures with PBEsol, and then, with r²SCAN, the best at each charge that the defect held. A relaxation stops, often at its first step in the second functional, once it is predicted to gain under 4 meV more in the first or 8 meV in the second, and that gain is counted. One that runs out of steps may have up to 50 meV left. The size correction (after Kumagai and Oba) uses a static permittivity of 32 to 39 by axis, from our DFT code's perturbation theory with r²SCAN. That functional gives this crystal a direct gap of only 0.30 eV, so the permittivity is a rough one, from a coarse k-mesh that avoids the points of high symmetry. Of two sites it is on the one that is lowest at a charge of −1, by 0.64 eV in PBEsol. Its other charges were started only there, and on another site its levels may differ.", "VASP then ran HSE06 on two of the defect's structures and on the perfect cell, with the atoms held. Those are the states that were stable in r²SCAN or might become so, and the hybrid hasn't tested any other charge. The valence-band top is the perfect cell's highest level, moved by r²SCAN's step from its k-point to the true top, and the gap of 0.3 eV is HSE06's by our DFT code.", "The defect seems to be neutral at every Fermi level, with no level found in the gap. No positive state was found to be stable in the gap. No negative state was found to be stable in the gap (though the crossing (0/−1) lies only 0.08 eV inside the conduction band).", "Counting from the valence-band top, the study from r²SCAN's energies, in the same gap, has (0/−1) shallow, under 0.01 eV from the valence-band top by a hydrogen-like model.", "At a charge of 0, with one unpaired electron and 42% of the atoms' spin on six Co, it has 3 Co at 2.02 to 2.15 Å and 1 As at 2.13 Å, where As had 3 Co at 2.31 Å and 1 As at 2.47 Å.", "At a charge of 0, HSE06 leaves a force of 0.9 eV/Å, net of any in the perfect cell, on an atom, so that state might gain up to some tenths of an eV by relaxing.", "At a charge of 0 the host's own atoms have taken moments in the hybrid, which the runs without spin lack. That can make it far too stable, so these levels and energies can't be trusted.", "In our runs such a defect very seldom keeps an odd electron at every Fermi level, so another stable charge and its level may well have been missed. Only the nearest neighbours are listed, so longer bonds may be left out.", "The remaining notes are on the crystal's structure and ground state.", "In r²SCAN, a gap as narrow as this crystal's is often half the real one, or less."]}, "run_times": {"this_property": ["Our DFT code, r²SCAN single point (12 atoms, 48 k-points): 10 s on 4 vCPUs (AMD EPYC).", "Our DFT code, HSE06 single point with band energies, 2 runs (12 atoms, 96 k-points): 3.5 min (bands at 5 k-points) and 4.3 min (bands at 7 k-points) on 16 vCPUs (AMD EPYC).", "Our DFT code, r²SCAN single point with band energies (12 atoms, 5×5×5 k-mesh, bands at 4 k-points): 11 s on 4 vCPUs (AMD EPYC).", "Our DFT code, r²SCAN DFPT permittivity and Born charges with their ground state (12 atoms, 48 k-points): 5.2 min on 16 vCPUs (AMD EPYC).", "Our DFT code, r²SCAN DFPT Γ-point phonons with their ground state (12 atoms, 48 k-points): 21 min on 16 vCPUs (AMD EPYC).", "pydefect, finite-size charge corrections, 7 runs: 2 s each on 4 vCPUs (Intel Xeon), summing to 14 s.", "Its runs, timed or not, include those on the perfect crystal, and the semilocal search for the defect's structures."]}}